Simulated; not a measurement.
{"formula": "Sr3Te2Se", "space_group": "P-3m1", "property": "lattice thermal conductivity", "of": {"temperature_K": 600}, "method": {"name": "the phonons' Boltzmann equation with three-phonon, four-phonon and isotope scattering, and wave-like tunnelling between branches, on forces from r²SCAN+rVV10", "program": "The DFT code, phono3py 4.13 and FourPhonon 1.3, with our own scripts for the force constants", "known_error": "In our test of r²SCAN near 300 K on 44 crystals that are bonded in three dimensions, it lay typically 13% above single crystals' measured values and 50% above polycrystals', and one in ten was off by a factor of 2."}, "notes": ["Te and Se are ordered here on sites with like surroundings, over which a real sample may mix them at random. The conductivity is the ordered model's. Scattering by disorder is left out, so the disordered alloy's may be several times lower, above all where it mixes unlike masses.", "The conductivity is a mean over directions, for the perfect lattice as it is at 0 K, whether or not that survives to this temperature.", "The force constants were fitted to the forces in 124 randomly displaced supercells, with Born charges found by perturbation theory with r²SCAN.", "The strongest bonds set the cubic forces' share, which says little of a loosely held atom.", "The carriers' medians are weighted by the heat that each mode carries, and that of the free path needn't be the product of the other two. These medians follow whichever modes still carry the heat, so more scattering can raise them.", "Branches are counted from the lowest at each wavevector.", "The phonons' mesh has 2,023 wavevectors, and a listed mode's share of the heat is that of all its equivalent wavevectors together. The modes nearest Γ also stand for the longer waves that the mesh misses, so their shares, and those of the lowest frequencies, depend on the mesh. The four-phonon rates are sampled at random, so the lifetime and share of a mode that is scattered mostly that way can be far off.", "Tunnelling between branches is in the conductivity, and is left out of the shares of the heat and of the medians.", "An element's sites are numbered in the order in which the structure lists them.", "Wavevectors q are in the reciprocal axes of the conventional cell.", "The values leave out spin–orbit coupling.", "The remaining notes are on the crystal's structure and ground state.", "The gap in r²SCAN+rVV10 is typically 20 to 30% too narrow, by our tests.", "With spin–orbit coupling a gap in r²SCAN+rVV10 is usually too narrow, so it needn't be nearer the real one than the gap without."], "values": {"conductivity_W_per_m_K": 3.0, "conductivity_by_axis_W_per_m_K": {"a": 2.9, "b": 2.9, "c": 3.3}, "isotopically_pure_conductivity_W_per_m_K": 3.0, "conductivity_in_100_nm_grains_W_per_m_K": 2.4, "conductivity_by_axis_within_one_100_nm_grain_W_per_m_K": {"a": 2.4, "b": 2.4, "c": 2.6}, "frequency_below_which_heat_is_carried_in_100_nm_grains_cm-1": {"50%": 62, "90%": 107}, "percent_of_heat_by_the_lowest_three_branches_in_100_nm_grains": 50, "lattice_thermal_diffusivity_mm2_per_s": 2.5, "isochoric_heat_capacity_MJ_per_m3_K": 1.19, "heat_carriers": {"median_free_path_nm": 13, "median_speed_km_per_s": 1.9, "median_lifetime_ps": 6.6, "percent_of_heat_capacity_that_carries_half_the_heat": 5.5}, "frequency_below_which_heat_is_carried_cm-1": {"50%": 56, "90%": 104}, "percent_of_heat_by_frequency_cm-1": {"0 to 20": 12, "20 to 40": 21, "40 to 60": 21, "60 to 80": 22, "80 to 100": 12, "100 to 120": 8, "over 120": 5}, "percent_of_heat_by_branch": {"1": 24, "2": 18, "3": 16, "4": 8, "5": 9, "6": 7, "7 to 18": 19}, "modes_that_carry_the_most_heat": [{"branch": 1, "at": "q = (1/17, 0, 1/7)", "equivalent_wavevectors": 6, "frequency_cm-1": 12, "speed_km_per_s": 1.9, "lifetime_ps": 180, "percent_of_heat": 2.1}, {"branch": 2, "at": "q = (1/17, 0, 1/7)", "equivalent_wavevectors": 6, "frequency_cm-1": 12, "speed_km_per_s": 1.9, "lifetime_ps": 150, "percent_of_heat": 1.8}, {"branch": 1, "at": "q = (1/17, 1/17, 0)", "equivalent_wavevectors": 6, "frequency_cm-1": 16, "speed_km_per_s": 1.9, "lifetime_ps": 130, "percent_of_heat": 1.4}, {"branch": 3, "at": "q = (0, 0, 1/7)", "equivalent_wavevectors": 2, "frequency_cm-1": 15, "speed_km_per_s": 3.6, "lifetime_ps": 87, "percent_of_heat": 1.4}, {"branch": 3, "at": "q = (1/17, 0, 0)", "equivalent_wavevectors": 6, "frequency_cm-1": 19, "speed_km_per_s": 4.1, "lifetime_ps": 15, "percent_of_heat": 1.0}, {"branch": 3, "at": "q = (0, 1/17, 1/7)", "equivalent_wavevectors": 6, "frequency_cm-1": 25, "speed_km_per_s": 3.8, "lifetime_ps": 19, "percent_of_heat": 0.9}, {"branch": 1, "at": "q = (2/17, 1/17, 1/7)", "equivalent_wavevectors": 12, "frequency_cm-1": 26, "speed_km_per_s": 1.8, "lifetime_ps": 58, "percent_of_heat": 0.9}, {"branch": 1, "at": "q = (1/17, 1/17, 2/7)", "equivalent_wavevectors": 12, "frequency_cm-1": 23, "speed_km_per_s": 1.9, "lifetime_ps": 47, "percent_of_heat": 0.8}], "heat_capacity_weighted_anharmonic_linewidth_percent_of_frequency": 2.3, "that_linewidth_without_four_phonon_scattering_percent": 1.2, "cubic_forces_at_classical_thermal_displacements_percent_of_harmonic": 28, "four_phonon_percent_of_heat_carrying_phonons_scattering": 21, "tunnelling_percent_of_conductivity": 6}, "structure": {"cell": {"a": 4.61, "c": 11.32}, "sites": [["Sr", "1a", 0, 0, 0], ["Sr", "2d", "1/3", "2/3", 0.3467], ["Te", "2d", "1/3", "2/3", 0.8268], ["Se", "1b", 0, 0, 0.5]], "relaxed_in": "r²SCAN+rVV10", "starting_structure": "a calculated one from the Open Quantum Materials Database"}, "ground_state": {"method": "r²SCAN+rVV10", "program": "dft", "energy_above_hull_meV_per_atom": 15, "magnetic_order": "none"}, "notes_on_the_results": {"notes": ["The conductivity would be 43% higher without four-phonon scattering, and 3% lower in the relaxation-time approximation. The rise without four-phonon scattering is more than those collisions' share suggests, partly since it rests on modes with little other scattering, which are sampled coarsely.", "Our own correction for the longest sound waves, which phono3py's mesh samples poorly, gives 4% of the conductivity.", "The grains' walls are taken to scatter every phonon. The conductivity in grains includes 0.18 W/(m K) of tunnelling, which was calculated again with the walls' scattering added to the modes' widths. The values by axis within one grain include tunnelling.", "Tunnelling isn't calculated again for the mean values without four-phonon scattering and with one isotope of each element, but is held at 0.18 W/(m K).", "By the fitted force constants, the lowest optical mode at Γ is 68 cm⁻¹, moving the atoms mostly perpendicular to c, with 61% of its kinetic energy on Te and 39% on Sr (39% on Sr2); and the lowest mode of the waves that double the cell, at A, is 37 cm⁻¹, moving the atoms mostly perpendicular to c, with 59% of its kinetic energy on Te and 41% on Sr (27% on Sr1 and 14% on Sr2). Under 40 cm⁻¹ the fit can be off by tens of cm⁻¹, and can hide a weak instability. A mode can be low because its atoms are heavy, so these shares needn't show which atom is held most loosely.", "A separate calculation of its harmonic spectrum, by frozen waves, found no imaginary mode at its own wavevectors."]}, "run_times": {"this_property": ["Drawing of randomly displaced supercells: 1 s on 4 vCPUs (AMD EPYC).", "r²SCAN+rVV10 single point, 64 runs: from 7 s (30 atoms, 8 k-points) to 18 s (30 atoms, 20 k-points) on 16 vCPUs (AMD EPYC), summing to 11 min.", "r²SCAN+rVV10 single point, 64 runs: from 11 s (18 atoms, 2×2×2 k-mesh) to 22 s (18 atoms, 16 k-points) on 4 vCPUs (AMD EPYC), summing to 19 min.", "r²SCAN DFPT permittivity and Born charges with their ground state (6 atoms, 72 k-points, further k-points of its own for the field's response): 65 s on 4 vCPUs (AMD EPYC).", "phono3py and FourPhonon, phonon Boltzmann transport with three-phonon scattering and randomly sampled four-phonon processes, after a fit of force constants to given forces (6 atoms, 2,023 three-phonon q-points): 1.9 min on 16 vCPUs (Intel Xeon).", "Together these used 4.9 vCPU-hours."]}}